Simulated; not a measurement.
{"property": "core-level binding energies and their shifts (XPS)", "surface": "bare W(110)", "species": "XeF2 (xenon difluoride), after a reaction on the surface. It is split into Xe (bonded to the surface's W) and 2 × F (bonded to the surface's W). Within the adsorbate 2 Xe–F bonds opened.", "structure_from": "r²SCAN+rVV10 in our DFT code relaxed it, after a search with a learned potential. That search was for the whole adsorbate and met this product on the way, so other products may lie lower, and the barrier to it wasn't calculated. In that functional it lies at -7.20 eV from the clean slab and the free adsorbate.", "series": ["Core levels of the products of the adsorption of fluorinating gases on bare W(110), changing the gas", "Core levels of the products of the adsorption of XeF2 on the close-packed faces of bare metals, changing the metal", "Core levels of the products of the adsorption of XeF2 on the metals, nitrides and oxides that meet in selective deposition, changing the surface"], "slab": "The slab was cut from the bulk crystal, with 4 atomic layers. The lowest 2 are held at the bulk's places. Here its cell has 64 W, Xe and 2 F in all, on 1.13 nm², which makes 0.88 of the added species per nm².", "definition": "A binding energy is the energy that takes one electron out of that atom's core shell, with the other electrons relaxed and the nuclei held, as in the main line of an X-ray photoelectron spectrum (XPS). It counts from the Fermi level. For a shift from a gas, the clean face's work function is added. A shift is this line less the other, so that a positive one is a higher binding energy. Its initial-state part is the change in the depth of the shell's Kohn–Sham level without a hole, and its final-state part is the rest, which is negative where the hole is better screened. Satellites, multiplets and vibrations are left out.", "method": "Plane-wave PAW DFT in VASP 6.6.1, in r²SCAN, RPBE and PBEsol, all on that one structure, with a cutoff of 450 eV, real-space projectors, Gaussian smearing of 0.15 eV, a Γ-centred 3×3 mesh, and the Coulomb kernel cut off across the vacuum. The PAW files are W_sv_GW, Xe_GW and F. Each energy is the difference of two self-consistent total energies, with and without the hole (ΔSCF). The hole is spherical and has no spin, and the rest of the core is frozen. The runs have no spin. The electron goes to the Fermi level. Our own classical correction, for a charge and its mirror image with the calculated dipole, takes out the repulsion of the hole's periodic images. Charges are Bader's, from critic2, and count the hole's own. They're only a rough guide to a shift, since a hole makes its atom's basin swell, and the border between two atoms of one element moves easily. So a species' gain of Bader electrons overstates what the hole draws from the slab, most of all where its atom is bonded to the surface. A bond here is a distance within about 0.4 Å of the sum of two covalent radii.", "scale": "The calculation gives only differences, so each functional is made to match one measured line of each element, which no shift depends on: Xe 3d5/2 at 676.7 eV in Xe gas (as given by Schippers et al., 2014); F 1s at 694.31 eV in HF gas (as given by Beach, 1985); W 4f7/2 at 31.4 eV from the Fermi level in tungsten (as given by the X-Ray Data Booklet).", "known_errors": "Our lab check was on faces of metals, clean and with atoms or small molecules. r²SCAN missed 19 measured shifts of the substrate's own top atoms by 0.07 eV on average, or 20% of their mean size (RPBE by 0.06 eV and PBEsol by 0.06 eV), and by 0.1 at most, and had the right sign in 15 of the 15 of 0.2 eV or more. It missed 34 binding energies by 0.20 eV on average, or 0.05% (RPBE by 0.26 eV and PBEsol by 0.27 eV), and by 0.7 at most. In a change of those from one species or surface to another it missed by 0.29 eV, or 23% of the changes' mean size. That met our own marks. It had no case like this one, with such a species on this sort of substrate, so these values' errors may be larger. On the molecules by which we chose the PAW files, r²SCAN's shifts differed on average from those of all-electron PySCF, whose whole core relaxes, by 0.04 eV for Xe (1%; 2 molecules; 0.05 eV in the final-state part alone), 0.03 eV for F (3%; 8 molecules; 0.01 eV in the final-state part alone) and 0.07 eV for W (1%; 4 molecules; 0.03 eV in the final-state part alone). In tests on Al, Cu or Ru, a line moved by 0.02 eV on average and 0.07 at most with the holes twice as far apart, at the same coverage (6 holes, in PBEsol); by 0.01 eV on average and 0.02 at most with a finer k-mesh (6 holes, in PBEsol); by 0.04 eV on average and 0.14 at most with a cutoff of 600 eV and exact projectors (6 holes, in r²SCAN). At the top of a tall species the holes' distance moved one by 0.11 eV. No thicker slab of a metal was tested. No shift of a surface species from a free molecule was checked against measurements, and such a one also has the error of the face's vacuum level. The lines are for this coverage, and include the field of the species in the other cells. In three PBEsol tests outside metals, a quarter of the coverage moved a line by 0.14 to 0.37 eV, or 14 to 27% of the species' change to the vacuum level. A line also depends on its structure: bonds 0.02 Å shorter moved one molecule's Hf 4f by 0.22 eV.", "substrate": {"about": "Its own lines are of a hole in a supercell of 64 atoms of the bulk crystal, at the slab's calculated lattice. The scales' crystals have lattices of their own, so even a pure metal's line can differ a little from the one that sets its scale.", "binding_energy_eV": {"W 4f7/2": {"r²SCAN": 31.39, "RPBE": 31.39, "PBEsol": 31.39}}, "clean_face's_work_function_eV": {"r²SCAN": 4.92, "RPBE": 4.68, "PBEsol": 4.92}, "work_function_with_the_species_in_r²SCAN_eV": 4.76}, "lines": [{"line": "Xe 3d5/2", "atom": "Xe1", "which_is": "Xe, bonded to W of the surface", "atoms_like_it_with_itself": 1, "bond_lengths_ang": {"surface W": [3.39]}, "height_over_the_clean_face's_outermost_heavy_atom_ang": 3.4, "binding_energy_eV": {"r²SCAN": 670.2, "RPBE": 670.25, "PBEsol": 670.11}, "shifts": [{"from": "free XeF2's Xe bonded to 2 F", "eV": {"r²SCAN": -4.51, "RPBE": -4.53, "PBEsol": -4.45}, "initial-state_part_in_r²SCAN_eV": -2.31, "final-state_part_in_r²SCAN_eV": -2.2}], "in_r²SCAN": {"bader_charge_without_and_with_the_hole_e": [0.01, 0.8], "species'_gain_of_bader_electrons_with_the_hole": 0.26, "correction_for_the_hole's_images_already_included_eV": -0.11}}, {"line": "F 1s", "atom": "F2", "which_is": "F, bonded to 2 W of the surface", "atoms_like_it_with_itself": 2, "bond_lengths_ang": {"surface W": [2.11, 2.13]}, "height_over_the_clean_face's_outermost_heavy_atom_ang": 1.6, "binding_energy_eV": {"r²SCAN": 684.38, "RPBE": 684.39, "PBEsol": 684.5}, "shifts": [{"from": "free XeF2's F bonded to Xe", "eV": {"r²SCAN": -2.04, "RPBE": -2.21, "PBEsol": -2.05}, "initial-state_part_in_r²SCAN_eV": 0.85, "final-state_part_in_r²SCAN_eV": -2.89}], "in_r²SCAN": {"bader_charge_without_and_with_the_hole_e": [-0.72, -0.06], "species'_gain_of_bader_electrons_with_the_hole": 0.35, "correction_for_the_hole's_images_already_included_eV": -0.01}}, {"line": "W 4f7/2", "atom": "W3", "which_is": "surface W bonded to 10 W, and to Xe of the species", "atoms_like_it_with_itself": 1, "bond_lengths_ang": {"W": "2.64 to 3.20", "species Xe": [3.39]}, "height_over_the_clean_face's_outermost_heavy_atom_ang": 0.0, "binding_energy_eV": {"r²SCAN": 31.12, "RPBE": 31.13, "PBEsol": 31.15}, "shifts": [{"from": "the substrate's own line", "eV": {"r²SCAN": -0.28, "RPBE": -0.26, "PBEsol": -0.24}, "initial-state_part_in_r²SCAN_eV": -0.09, "final-state_part_in_r²SCAN_eV": -0.19}], "in_r²SCAN": {"bader_charge_without_and_with_the_hole_e": [0.0, -0.56], "correction_for_the_hole's_images_already_included_eV": 0.0}}, {"line": "W 4f7/2", "atom": "W4", "which_is": "surface W bonded to 10 W, and to F of the species", "atoms_like_it_with_itself": 4, "bond_lengths_ang": {"W": "2.67 to 3.33", "species F": [2.12]}, "height_over_the_clean_face's_outermost_heavy_atom_ang": 0.0, "binding_energy_eV": {"r²SCAN": 31.4, "RPBE": 31.4, "PBEsol": 31.41}, "shifts": [{"from": "the substrate's own line", "eV": {"r²SCAN": 0.01, "RPBE": 0.01, "PBEsol": 0.02}, "initial-state_part_in_r²SCAN_eV": 0.24, "final-state_part_in_r²SCAN_eV": -0.23}], "in_r²SCAN": {"bader_charge_without_and_with_the_hole_e": [0.23, -0.3], "correction_for_the_hole's_images_already_included_eV": 0.0}}], "agreement_of_the_functionals": {"shifts_whose_sign_they_agree_on": 3, "shifts_whose_sign_they_disagree_on": 0, "other_shifts_within_0.1_eV_of_zero_in_one_or_more": 1, "their_mean_span": "0.07 eV, or 4% of the shifts' mean size"}, "clean_face's_top_atoms'_binding_energies_in_r²SCAN_eV": ["W bonded to 10 W, 0.0 Å deep: 31.16", "W bonded to 14 W, 2.2 Å deep: 31.40"], "structure": {"about": "In Å, with z along the outward normal. The atoms with lines are numbered, and the rest of the species and the slab's nearest atoms follow.", "cell_ang": [[10.951, 0.0, 0.0], [-3.65, 10.325, 0.0], [0.0, 0.0, 21.0]], "atoms": ["Xe1 0.00 0.00 0.00", "F2 -5.10 -1.30 -1.74", "W3 -0.06 0.05 -3.39", "W4 -2.82 0.09 -3.35", "F -2.52 -1.27 -1.75", "W -4.74 -2.63 -3.34", "W -5.64 0.01 -3.32", "W -1.91 -2.56 -3.33", "W 0.79 1.31 -5.54", "W -1.95 1.32 -5.55", "W -3.76 2.60 -3.38", "W -1.05 -1.27 -5.53", "W 2.64 0.00 -3.40", "W -3.78 -1.27 -5.50", "W 0.77 -2.55 -3.40", "W -1.04 2.62 -3.39", "W 1.70 -1.27 -5.56", "W -4.68 1.31 -5.53", "W 1.71 2.61 -3.39", "W 3.47 -2.59 -3.42"]}, "run_times": ["the ground state of a slab in VASP, in PBEsol and then RPBE and then r²SCAN (67 atoms): 2,480 s on 16 vCPUs (Intel Xeon).", "a core hole of a slab in VASP, in PBEsol and then RPBE and then r²SCAN, 4 runs (67 atoms): 3,355 to 10,655 s each on 16 vCPUs (AMD EPYC, Intel Xeon)."]}